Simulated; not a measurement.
{"formula": "Cr5N6", "space_group": "P6_3/mcm", "property": "magnetic ground state among collinear orders", "method": {"name": "r²SCAN", "program": "dft", "known_error": "On metals of V to Ni other than oxides and halides in our tests, it told rightly whether a magnet has a net moment or is an antiferromagnet in 82 of 96, made strong magnets' net moments 14% too large on average, and gave moments to 13 of 22 that have no magnetic order. Its competing phases and elements may have used any of our builds. Put on one zero, their energies agreed within 0.13 meV per atom in nine of ten, but about one magnetic run in fifty ended in another state."}, "notes": ["The moments are spins alone, and a site's is that within a sphere whose radius is about 0.4 of its atom's shortest bond.", "A label such as Cr1 counts that element's sites, in the structure's order.", "r²SCAN can give a metal moments that are too large, or that the real one lacks, and can choose the wrong order."], "caution": "Some of these results are doubtful; see the notes after them.", "structure": {"cell": {"a": 4.691, "c": 10.062}, "sites": [["Cr", "4d", "1/3", "2/3", 0], ["Cr", "6g", 0.3268, 0, 0.25], ["N", "12k", 0.3452, 0, 0.6318]], "relaxed_in": "r²SCAN", "starting_structure": "a calculated one from the Open Quantum Materials Database"}, "values": {"magnetic_order": "ferrimagnetic", "kind_of_order_is_decided_in_this_method": false, "net_moment_μB_per_formula_unit": 0.0, "site_moments_μB": {"Cr1": [2.24, -2.24], "Cr2": [0.34, -0.67]}, "list_of_orders": [{"order": "the ground state's order (spins opposed in 2/3 of the Cr2–Cr2 pairs at 2.66 Å, all of the Cr1–Cr1 pairs at 2.72 Å, half of the Cr1–Cr2 pairs at 4.00 Å, 2/3 of the Cr2–Cr2 pairs at 5.23 Å and none at 5.26 Å)", "energy_meV_per_magnetic_atom": -100}, {"order": "spins opposed in 2/3 of the Cr2–Cr2 pairs at 2.66 Å, all of the Cr1–Cr1 pairs at 2.72 Å, half of the Cr1–Cr2 pairs at 4.00 Å, 2/3 of the Cr2–Cr2 pairs at 5.23 Å and 1/3 at 5.26 Å", "energy_meV_per_magnetic_atom": -100}, {"order": "spins opposed in 2/3 of the Cr2–Cr2 pairs at 2.66 Å, all of the Cr1–Cr1 pairs at 2.72 Å, half of the Cr1–Cr2 pairs at 4.00 Å, 1/3 of the Cr2–Cr2 pairs at 5.23 Å and 2/3 at 5.26 Å", "energy_meV_per_magnetic_atom": -99}, {"order": "spins opposed in 2/3 of the Cr2–Cr2 pairs at 2.66 Å, 2/3 of the Cr1–Cr1 pairs at 2.72 Å, all of the Cr1–Cr2 pairs at 4.00 Å, 2/3 of the Cr2–Cr2 pairs at 5.23 Å and 2/3 at 5.26 Å", "energy_meV_per_magnetic_atom": -76}, {"order": "parallel spins", "energy_meV_per_magnetic_atom": 0}]}, "ground_state": {"method": "r²SCAN", "program": "dft", "energy_above_hull_meV_per_atom": 211}, "notes_on_the_results": {"notes": ["Another order lies about as low in the rougher runs, and the net moment is small, so the kind of order isn't decided.", "By their coarse meshes of k-points, the list's energies can be several meV off.", "Spins are opposed in all of the Cr1–Cr1 pairs at 2.71 Å and in half of the Cr1–Cr2 pairs at 2.97 Å. The pairs that N bridges at over 140° are Cr–N–Cr at 4.00 Å (175°), half opposed.", "This is the lowest state found from 58 collinear starts. The list's distances and energies, per magnetic atom, are from rougher runs with fewer k-points, on the structure relaxed from parallel spins. With the two compared states relaxed and with the full k-points, this state lies 104 meV per magnetic atom below parallel spins. The list leaves out further states, from −99 up. The atoms that count as magnetic here are 3/5 of the Cr.", "It is a half-metal, with its gap in the spin of the negative moments.", "The ground state's bands, in r²SCAN, touch or overlap only slightly, and that functional can close a real gap."]}}